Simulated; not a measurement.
{"formula": "La3PdGe2", "space_group": "Pnma", "property": "relaxed structure and formation energy", "method": {"name": "r²SCAN", "program": "dft", "known_error": "On alloys and other crystals with few anions or none in our tests, it missed measured formation enthalpies by 0.05 eV per atom and volumes by 1.5% on average. Its competing phases and elements may have used any of our builds. Put on one zero, their energies agreed within 0.13 meV per atom in nine of ten, but about one magnetic run in fifty ended in another state."}, "notes": ["A learned potential took the relaxation's first steps, and DFT finished it. No distortion of lower symmetry was looked for, except any that an order of spins or orbitals brings, so the crystal may be unstable against one.", "The hull is built from a list of measured and predicted phases of these elements, in the same method. Most of those were relaxed by a learned potential and then loosely by DFT, which in a few left the potential's cell as it was.", "In our tests the cohesive energies of 22 transition metals missed by 0.4 eV per atom on average, and a compound carries its elements' errors in proportion.", "The states at the Fermi level are averaged over about 0.1 eV.", "A label such as La1 counts that element's sites, in the structure's order.", "The formation energy is relative to double hcp La, fcc Pd (ferromagnetic in r²SCAN, unlike the real metal; the moments lower that metal by about 10 meV per Pd atom) and diamond Ge.", "Our list of phases has no other structure of this formula, so none was compared.", "r²SCAN can give a metal moments that are too large, or that the real one lacks, and can choose the wrong order."], "caution": "Some of these results are doubtful; see the notes after them.", "values": {"formation_energy_eV_per_atom": -0.957, "energy_above_hull_meV_per_atom": 7, "cohesive_energy_eV_per_atom": 4.9, "band_gap_eV": 0.0, "states_at_fermi_level_per_eV_per_atom": 0.37, "unenhanced_sommerfeld_coefficient_mJ_per_K2_per_mol_of_atoms": 0.87, "density_g_per_cm3": 6.73, "volume_Å3_per_atom": 27.47, "magnetic_order": "ferromagnetic", "kind_of_order_is_decided_in_this_method": false, "net_moment_μB_per_formula_unit": 0.96, "dimensions_of_bonding": 3, "is_polar": false, "nearest_neighbours_Å": {"Pd–Ge": 2.7, "La–Pd": 3.04}, "neighbours": {"La1": "1 Pd at 3.06 Å, 5 Ge (2 at 3.17, 2 at 3.20 and 1 at 3.39 Å) and 7 La at 4.02 to 4.13 Å", "La2": "2 Pd at 3.04 Å, 5 Ge (4 at 3.21 to 3.23 and 1 at 3.92 Å) and 3 La (1 at 3.59 and 2 at 3.96 Å)", "La3": "3 Pd (1 at 3.11 and 2 at 3.15 Å), 5 Ge (2 at 3.22, 1 at 3.23 and 2 at 3.28 Å) and 6 La at 3.59 to 4.02 Å", "Pd": "3 Ge at 2.70 Å and 6 La at 3.04 to 3.15 Å", "Ge1": "1 Pd at 2.70 Å and 8 La (7 at 3.20 to 3.39 and 1 at 3.92 Å)", "Ge2": "2 Pd at 2.70 Å (112° apart) and 7 La at 3.17 to 3.23 Å"}, "lowest_mixture_of_other_formulas": [{"formula": "La4Ge3", "space_group": "I-43d", "share_of_atoms": 0.583, "formation_energy_eV_per_atom": -0.974, "structure_is_by_analogy": true}, {"formula": "LaPdGe", "space_group": "Pnma", "share_of_atoms": 0.25, "formation_energy_eV_per_atom": -1.019, "structure_is_by_analogy": true}, {"formula": "LaPd", "space_group": "Cmcm", "share_of_atoms": 0.167, "formation_energy_eV_per_atom": -0.844, "structure_is_from": "the Materials Project"}], "energy_above_that_mixture_meV_per_atom": 7}, "structure": {"cell": {"a": 12.162, "b": 4.472, "c": 12.121}, "sites": [["La", "4c", 0.0568, 0.25, 0.1308], ["La", "4c", 0.2184, 0.25, 0.8081], ["La", "4c", 0.3788, 0.25, 0.0566], ["Pd", "4c", 0.125, 0.25, 0.3736], ["Ge", "4c", 0.3093, 0.25, 0.4982], ["Ge", "4c", 0.4829, 0.25, 0.8115]], "relaxed_in": "r²SCAN", "before_relaxation": {"source": "a calculated one from the Alexandria database", "space_group": "Pnma", "cell": {"a": 12.188, "b": 4.488, "c": 11.965}, "sites": [["La", "4c", 0.0542, 0.25, 0.1278], ["La", "4c", 0.2177, 0.25, 0.8073], ["La", "4c", 0.3782, 0.25, 0.057], ["Pd", "4c", 0.126, 0.25, 0.3718], ["Ge", "4c", 0.3094, 0.25, 0.5001], ["Ge", "4c", 0.4844, 0.25, 0.8112]]}}, "notes_on_the_results": {"notes": ["The magnetic order is undecided, since a rougher run with opposed spins, which are slight within the atomic spheres, ended near or below parallel spins and wasn't followed up."]}, "run_times": {"relaxation_and_ground_state": ["The learned potential PET-MAD, first guess at the structure, which DFT may not use (24 atoms): 12 s on 4 vCPUs (AMD EPYC).", "r²SCAN single point, 2 runs (24 atoms): 66 s (48 k-points, light settings) and 90 s (20 k-points, spin-polarised) on 4 vCPUs (Intel Xeon).", "r²SCAN single point, 12 runs: from 18 s (24 atoms, 48 k-points, spin-polarised, light settings) to 1.9 min (48 atoms, 24 k-points, spin-polarised, light settings) on 16 vCPUs, summing to 9.2 min.", "r²SCAN relaxation, 2 runs (24 atoms, 6 steps): 34 s (81 k-points) and 2.4 min (72 k-points, spin-polarised) on 16 vCPUs.", "r²SCAN single point with band energies (24 atoms, 144 k-points, bands at 74 k-points, spin-polarised): 90 s on 16 vCPUs (AMD EPYC).", "Together these used 3.8 vCPU-hours."]}}